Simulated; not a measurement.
{"title": "On bare Cu₂O(111), Ga(CH₃)₃ converts the oxide: one Cu atom leaves with CH₃ ligands, and the rest of the reagent stays", "sort": "conversion", "process": "A model of a step in thermal atomic layer etching. Materials and reagents are varied systematically, so this pair needn't be a known or workable etch.", "surface": "bare Cu₂O(111). The reacting atom is one of the top Cu atoms, chosen for its low coordination. It starts with 1 O as neighbours.", "notation": "Each energy is that of its equation's right side less the left, so it's negative where energy is released. What isn't in square brackets is a gas.", "series": [{"series": "On oxides, Ga(CH₃)₃ converts the oxide: a metal atom leaves with CH₃ ligands, and the rest of the reagent stays", "what_changes": "the surface", "here": "bare Cu₂O(111)"}, {"series": "On bare Cu₂O(111), a reagent converts the oxide: one Cu atom leaves with CH₃ ligands, and the rest of the reagent stays", "what_changes": "the reagent", "here": "Ga(CH₃)₃"}, {"series": "On bare Cu₂O(111), M(CH₃)₃ converts the oxide: one Cu atom leaves with CH₃ ligands, and the rest of the reagent stays", "what_changes": "the central atom M", "here": "Ga"}], "method": {"slab": "The slab was cut from the bulk crystal, with 4 trilayers, of which the lowest 2 are held. Its back is bare and relaxed. A search with a learned potential then led to a lower form of its top, which DFT confirmed and relaxed. For this record DFT relaxed all but the 48 held atoms of the slab's 96 (Cu₆₄O₃₂), in a periodic cell of 11.96 by 11.96 Å at 120° (1.24 nm²) that is 27.5 Å high.", "dft": "Plane-wave PAW DFT in our DFT code, with a cutoff of 570 eV (around which the plane waves fade out), the Γ point alone, Gaussian smearing of 0.02 eV and a dipole correction. Each gas is one molecule in a box, at the same cutoff. Structures were converged on r²SCAN+rVV10's own forces, to 0.03 eV/Å unless a doubt says otherwise, by our optimiser, in which a learned potential only chooses the next point. Each energy is then a single point with a search for lower electronic states, magnetic ones included. The values in HSE06-D3(BJ), rev-vdW-DF2 and RPBE are such single points on r²SCAN+rVV10's structures, and not those methods' own minima or saddles. RPBE has no dispersion term, so can put a state that dispersion binds, as it does a large adsorbed molecule, far too high.", "search": "Each changed surface was searched with the potential PET-MAD-S 1.6, learned from r²SCAN without spin, with D3(BJ) added, in 480 relaxations from random starts, short hot dynamics, ligands placed anew and hops of anions. Only forms in which every ligand is whole and bonded to some metal atom or the new centre, and no other metal atom has moved by over 1.6 Å, were counted. Those counts include a deeper search, from new starts and with more moves of anions, for the surface with 1 Ga in place of its Cu atom, and 2 CH₃ adsorbed. Molecules' shapes and spins were searched with the learned potential OrbMol-v2. DFT relaxed the lowest one or few of each, and its own lowest is given. A lower form may exist."}, "known_errors": ["This sort of step hasn't been checked against measurements on surfaces.", "A search with twice the effort and another seed led DFT to a form of one of the changed surfaces over 0.1 eV lower in 11 of 46 repeated cases (by up to 1.33 eV). Those repeats were made without any deeper search. On halides, slabs with 1.5 to 2.1 times the atoms changed 12 cases' energies by 0.076 eV on average (2.1% of their mean size), and by at most 0.22. VASP, on the same structures and where it found the same total moments, changed 26 cases' energies by 0.035 eV on average (1.3% of their mean size), and by at most 0.18. A finer k-mesh changed 24 cases' energies by 0.007 eV on average (0.2% of their mean size), and by at most 0.08.", "With two or more ligands on the atom, one search alone can miss a far lower form. ", "Molecules and crystals passed our check of the changes between like cases, against measured or tabulated enthalpies, which include the vibrations that these energies lack. r²SCAN+rVV10's mean errors, with their shares of the enthalpies' mean size, were 0.17 eV (5%) for 19 sublimations of halides, 0.10 eV (9%) for 13 gaseous dimers and adducts, 0.31 eV (33%) for 9 gas reactions that each exchange two to four F for Cl (half of it from InF₃ alone) and 0.33 eV (35%) for 4 reactions that form gaseous acetylacetonates. In the first two groups its values mostly lie above the enthalpies. On r²SCAN+rVV10's structures the four shares were 4, 8, 50 and 52% in HSE06-D3(BJ); 11, 10, 39 and 46% in rev-vdW-DF2; 43, 42, 41 and 53% in RPBE; 4, 5, 35 and 24% in ωB97M-V.", "Energies are electronic ones, extrapolated to no smearing, with no zero-point, thermal or entropy terms and no spin–orbit coupling. They hold for this slab and coverage, and the slab's size wasn't varied for this case.", "These are differences between minima. No barrier was calculated, nor any decomposition of the ligands, and each gas is the one written molecule, though some would condense or form larger ones.", "A conversion counts from the free reagent and the bare surface, so it includes the binding of all that stays. The merely adsorbed reagent may lie far lower, so a negative value doesn't show that the oxide is etched."], "doubts": ["This is the stoichiometric face, whose singly bonded Cu atoms move easily. A face without them may be more stable, and wasn't tried."], "values": [{"quantity": "energy of the conversion", "definition": "[the starting surface] + Ga(CH₃)₃ → [the surface with 1 Ga in place of its Cu atom, and 2 CH₃ adsorbed] + Cu(CH₃)", "eV": {"r²SCAN+rVV10": 0.2, "HSE06-D3(BJ)": -0.21, "rev-vdW-DF2": 0.09, "RPBE": 0.69}, "agreement": "The 3 methods with dispersion disagree on the sign, and span 0.41 eV, at least twice the size of r²SCAN+rVV10's value. RPBE, without dispersion, has the same sign as r²SCAN+rVV10."}], "states": {"about": "All of these are r²SCAN+rVV10's, unless a key names another method. An atom's number is its place in the cell, and a bonded neighbour is any atom within about 1.3 times the sum of the covalent radii. A slab's gap and edges are those of the whole thin slab at its k-points, surface states and underside included, so they aren't the material's own. Where a molecule has no bound empty level, its LUMO is a state of its box. The dipole is the whole cell's, and is positive where its positive end is on top. Numbers differ from state to state. Positions are those of the reacting atom, its ligands and their bonded neighbours, or of the atoms around a vacancy, with the vacuum along +z.", "each": [{"state": "the starting surface", "formula": "Cu₆₄O₃₂", "bonded_neighbours_Å": {"Cu80": "O72 1.89, Cu81 2.40, Cu87 2.43, Cu61 2.48, Cu90 2.52"}, "bonds_that_tie_it_to_the_surface_Å": {"Cu80": [1.89]}, "bader_charges_e": {"Cu80": 0.33}, "gap_eV": {"r²SCAN+rVV10": 0.86, "HSE06-D3(BJ)": 2.01}, "band_edges_from_the_vacuum_eV": {"r²SCAN+rVV10": {"highest_filled": -5.03, "lowest_empty": -4.17}, "HSE06-D3(BJ)": {"highest_filled": -5.62, "lowest_empty": -3.61}}, "dipole_e_Å": 0.13, "positions_Å": "Cu61 1.25 4.76 11.30; O72 2.68 5.70 12.08; Cu80 2.26 4.59 13.55; Cu81 1.13 2.50 13.93; Cu87 3.98 2.90 13.88; Cu90 -0.21 4.98 13.88"}, {"state": "Ga(CH₃)₃", "formula": "GaC₃H₉", "bonded_neighbours_Å": {"Ga1": "C2 1.96, C10 1.96, C6 1.96"}, "bader_charges_e": {"Ga1": 1.31, "C10": -0.41}}, {"state": "the surface with 1 Ga in place of its Cu atom, and 2 CH₃ adsorbed", "formula": "Cu₆₃GaC₂H₆O₃₂", "other_starts_relaxed_by_dft_lie_higher_by_eV": [0.0, 0.0, 0.78], "bonded_neighbours_Å": {"Ga96": "O94 1.90, O72 1.92, O73 1.93, C97 1.95"}, "bonds_that_tie_it_to_the_surface_Å": {"Ga96": [1.9, 1.92, 1.93]}, "ligands'_bonds_to_metal_atoms_Å": ["CH₃: C97–Ga96 1.95", "CH₃: C101–Cu79 2.02, C101–Cu86 1.98"], "bader_charges_e": {"Ga96": 1.67, "C97": -0.41, "C101": -0.39, "sum over the ligands": -0.68}, "gap_eV": {"r²SCAN+rVV10": 0.91, "HSE06-D3(BJ)": 2.06}, "band_edges_from_the_vacuum_eV": {"r²SCAN+rVV10": {"highest_filled": -4.68, "lowest_empty": -3.77}, "HSE06-D3(BJ)": {"highest_filled": -5.35, "lowest_empty": -3.29}}, "dipole_e_Å": 0.35, "positions_Å": "O72 2.72 5.48 12.42; O73 2.33 2.72 13.47; Cu79 5.64 0.48 13.91; Cu86 4.93 2.39 14.99; O94 4.85 4.11 14.15; Ga96 2.98 4.46 14.03; C97 2.29 5.25 15.67; H98 3.08 5.28 16.41; H99 1.96 6.27 15.46; H100 1.44 4.69 16.06; C101 5.40 0.70 15.90; H102 4.77 -0.18 16.04; H103 6.42 0.50 16.25; H104 4.99 1.42 16.65"}, {"state": "Cu(CH₃)", "formula": "CuCH₃", "bonded_neighbours_Å": {"Cu1": "C2 1.85"}, "bader_charges_e": {"Cu1": 0.2, "C2": -0.22}, "homo_lumo_gap_eV": {"r²SCAN+rVV10": 2.91, "HSE06-D3(BJ)": 3.79}, "positions_Å": "Cu1 7.74 8.53 6.84; C2 8.09 8.15 8.62; H3 8.48 7.14 8.69; H4 8.81 8.87 8.99; H5 7.15 8.23 9.18"}]}, "run_times": ["r²SCAN+rVV10 relaxation in our DFT code, with the learned potential PET-MAD choosing the steps, 6 runs (96 to 104 atoms): 83 to 279 s each on 16 vCPUs (AMD EPYC, Intel Xeon).", "r²SCAN+rVV10 single point in our DFT code, with a search for lower electronic states, 6 runs (96 to 104 atoms): 129 to 601 s each on 16 vCPUs (AMD EPYC, Intel Xeon, Intel Xeon 6975P-C).", "search for low forms with the learned potential PET-MAD and D3(BJ), 4 runs (96 to 104 atoms): 1,322 to 2,518 s each on 16 vCPUs (AMD EPYC, Intel Xeon).", "search for low forms with the learned potential PET-MAD and D3(BJ) (96 atoms): 1,733 s on 32 vCPUs (AMD EPYC).", "rev-vdW-DF2 single point in our DFT code, with a search for lower electronic states, 2 runs (96 to 104 atoms): 77 to 81 s each on 16 vCPUs (AMD EPYC).", "RPBE single point in our DFT code, with a search for lower electronic states, 2 runs (96 to 104 atoms): 56 to 65 s each on 16 vCPUs (AMD EPYC).", "HSE06-D3(BJ) single point in our DFT code, with a search for lower electronic states (96 atoms): 25 s on one H200.", "search for a molecule's low forms with the learned potential OrbMol-v2, 2 runs (5 to 13 atoms): 17 to 24 s each on 8 vCPUs (AMD EPYC).", "r²SCAN+rVV10 relaxation of a molecule in our DFT code, with the learned potential OrbMol-v2 choosing the steps, 2 runs (5 to 13 atoms): 18 to 37 s each on 16 vCPUs (AMD EPYC).", "r²SCAN+rVV10 single point of a molecule in our DFT code, with a search for lower electronic states, 2 runs (5 to 13 atoms): 48 to 129 s each on 8 vCPUs (AMD EPYC).", "rev-vdW-DF2 single point of a molecule in our DFT code, with a search for lower electronic states, 2 runs (5 to 13 atoms): 28 to 36 s each on 8 vCPUs (AMD EPYC).", "RPBE single point of a molecule in our DFT code, with a search for lower electronic states, 2 runs (5 to 13 atoms): 14 to 23 s each on 8 vCPUs (AMD EPYC).", "HSE06-D3(BJ) single point of a molecule in our DFT code, with a search for lower electronic states (13 atoms): 14 s on one H200.", "ωB97M-V single point of a molecule in our DFT code, with a search for lower electronic states, 2 runs (5 to 13 atoms): 14 to 19 s each on one H200.", "HSE06-D3(BJ) single point in our DFT code, with a search for lower electronic states (104 atoms): 24 s on one H100.", "HSE06-D3(BJ) single point of a molecule in our DFT code, with a search for lower electronic states (5 atoms): 53 s on 8 vCPUs (AMD EPYC).", "a run of our DFT code that needed more memory (5 atoms): 94 s on 8 vCPUs (AMD EPYC)."]}